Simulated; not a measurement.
{"formula": "BaSrGaAl", "space_group": "Amm2", "property": "relaxed structure and formation energy", "method": {"name": "r²SCAN", "program": "dft", "known_error": "On alloys and other crystals with few anions or none in our tests, it missed measured formation enthalpies by 0.05 eV per atom and volumes by 1.5% on average. Its competing phases and elements may have used any of our builds. Put on one zero, their energies agreed within 0.13 meV per atom in nine of ten, but about one magnetic run in fifty ended in another state."}, "notes": ["A learned potential took the relaxation's first steps, and DFT finished it. No distortion of lower symmetry was looked for, except any that an order of spins or orbitals brings, so the crystal may be unstable against one.", "The hull is built from a list of measured and predicted phases of these elements, in the same method. Most of those were relaxed by a learned potential and then loosely by DFT, which in a few left the potential's cell as it was.", "The states at the Fermi level are averaged over about 0.1 eV.", "Our list of phases has no other structure of this formula, so none was compared."], "structure": {"cell": {"a": 4.514, "b": 5.049, "c": 12.276}, "sites": [["Ba", "2a", 0, 0, 0], ["Sr", "2b", 0.5, 0, 0.2815], ["Ga", "2b", 0.5, 0, 0.5932], ["Al", "2a", 0, 0, 0.6986]], "relaxed_in": "r²SCAN", "before_relaxation": {"source": "a calculated one from the Alexandria database", "space_group": "Amm2", "cell": {"a": 4.541, "b": 5.007, "c": 12.37}, "sites": [["Ba", "2a", 0, 0, 0], ["Sr", "2b", 0.5, 0, 0.2837], ["Ga", "2b", 0.5, 0, 0.5942], ["Al", "2a", 0, 0, 0.7017]]}}, "values": {"formation_energy_eV_per_atom": -0.33, "energy_above_hull_meV_per_atom": 59, "cohesive_energy_eV_per_atom": 2.9, "band_gap_eV": 0.0, "states_at_fermi_level_per_eV_per_atom": 0.98, "unenhanced_sommerfeld_coefficient_mJ_per_K2_per_mol_of_atoms": 2.31, "density_g_per_cm3": 3.82, "volume_Å3_per_atom": 34.97, "magnetic_order": "none", "dimensions_of_bonding": 3, "is_polar": true, "nearest_neighbours_Å": {"Ga–Al": 2.6, "Sr–Ga": 3.42, "Ba–Al": 3.51}, "neighbours": {"Ba": "3 Al (2 at 3.51 and 1 at 3.70 Å), 4 Ga at 3.57 Å and 6 Sr (2 at 4.13 and 4 at 4.32 Å)", "Sr": "3 Ga (2 at 3.42 and 1 at 3.83 Å), 4 Al at 3.54 Å and 6 Ba (2 at 4.13 and 4 at 4.32 Å)", "Ga": "2 Al at 2.60 Å (120° apart), 3 Sr (2 at 3.42 and 1 at 3.83 Å) and 4 Ba at 3.57 Å", "Al": "2 Ga at 2.60 Å (120° apart), 3 Ba (2 at 3.51 and 1 at 3.70 Å) and 4 Sr at 3.54 Å"}, "lowest_mixture_of_other_formulas": [{"formula": "Sr8Ga7", "space_group": "P2_13", "share_of_atoms": 0.462, "formation_energy_eV_per_atom": -0.481, "structure_is_from": "the Materials Project"}, {"formula": "Ba4Al5", "space_group": "P6_3/mmc", "share_of_atoms": 0.357, "formation_energy_eV_per_atom": -0.292, "structure_is_from": "the Materials Project"}, {"formula": "Ba4Ga2Al3", "space_group": "P6_3/mmc", "share_of_atoms": 0.154, "formation_energy_eV_per_atom": -0.398, "structure_is_from": "our own calculations"}, {"formula": "Ba13Sr2", "space_group": "P-1", "share_of_atoms": 0.026, "formation_energy_eV_per_atom": -0.022, "structure_is_from": "Alexandria"}], "energy_above_that_mixture_meV_per_atom": 59}, "notes_on_the_results": {"notes": ["The formation energy is relative to bcc Ba, fcc Sr (ferromagnetic in r²SCAN, unlike the real metal; the moments lower that metal by about 8 meV per Sr atom), α-Ga and fcc Al.", "No moments survive from a start with parallel spins. The first, coarse run had moments, which died in the relaxation."]}, "run_times": {"relaxation_and_ground_state": ["The learned potential PET-MAD, first guess at the structure, which DFT may not use (4 atoms): 8 s on 4 vCPUs (AMD EPYC).", "r²SCAN single point, 3 runs (4 atoms): from 12 s (216 k-points, light settings) to 22 s (216 k-points, spin-polarised, light settings) on 4 vCPUs (Intel Xeon), summing to 51 s.", "r²SCAN relaxation, 2 runs (4 atoms): 10 s (1,600 k-points, 5 steps) and 12 s (270 k-points, spin-polarised, 6 steps) on 16 vCPUs (AMD EPYC).", "r²SCAN single point with band energies (4 atoms, 336 k-points, bands at 268 k-points): 22 s on 4 vCPUs (Intel Xeon).", "Together these used 11 vCPU-minutes."]}}